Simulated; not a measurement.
{"step": "a step that breaks H251–H252 and forms Hf30–H251, Hf35–H251 and O202–H252, which the search gave in place of Al–O + H₂ → Al–H + H–O", "site": "one of the stack's own Al–O bonds", "place": "0.3 Å into the amorphous Al₂O₃ from interface 2, amorphous HfO₂ over amorphous Al₂O₃", "stack": "amorphous HfO₂ on amorphous Al₂O₃", "model": "The clean cell has 250 atoms and is 11.0 × 11.0 Å in the plane. It repeats 12 Å of amorphous HfO₂ and 11 Å of amorphous Al₂O₃, with no vacuum. The periodic stack has 12 Å of amorphous HfO₂ and 11 Å of amorphous Al₂O₃, with two abrupt interfaces and no hydrogen. Both glasses were melted and quenched together, with walls to keep their cations from mixing, on the learned potential NEP89, and then annealed on the learned potential PET-MAD, while a restraint kept the layers from polarising along the normal. This one was chosen from 8 that r²SCAN relaxed, by their energies, gaps, built-in fields and odd coordinations. r²SCAN aged it by keeping whichever of 210 local disturbances lowered it, and relaxed its atoms and its period at a fixed area. It is one model of many possible local structures.", "method": "Plane-wave PAW DFT in our DFT code, with waves that fade out about a cutoff of 510 eV and end at 561, the one k-point (¼, ¼, ¼) and 0.01 eV of Gaussian smearing. A model of springs sketched routes for this step, with its possible partners and the sides from which they meet. A learned potential followed those, and proposed 2 routes. The meta-GGA r²SCAN took a single point at each one's top, and relaxed the ends of each, with all atoms free in a fixed lattice. It ran a climbing-image nudged elastic band of five inner images on 1 of them. The screened hybrid HSE06 then relaxed that route's ends and band again. The values in the double range-separated hybrid HISS are single points on HSE06's structures. The values in r²SCAN+rVV10 and the GGA RPBE are single points on r²SCAN's structures. The periodic images of each stage's fitted dipole are removed by this study's own model of layered dielectrics. Every functional's start, top and end were solved with a search for lower electronic states. This is one step at one site of one model, and another mechanism can be lower. The energies have no vibrations, tunnelling or temperature.", "known_errors": "Against 10 measured activation energies of H₂'s reaction with dangling bonds and of the H's loss, with zero-point terms, HSE06 was 0.35 eV off on average (16% of their size). That missed our marks, but beat predicting no change between like cases. The others' mean misses were: HISS 0.36 eV (17%), r²SCAN 0.39 eV (18%). At the Si and Ge of a channel, its barriers counted from H₂ in the gas were on average 0.33 eV too low (21%), and its energies to free an H atom 0.48 eV too high (18%). Some of the measured barriers count from H₂ dissolved in the oxide, which could move that first error by 0.1 eV (6%) either way. Those are all in Si, SiGe, SiC or SiO₂, and no other material's, passivant's or step's energy was checked. In 162 cases drawn at random, a wider search from another seed found a top over 0.1 eV lower in r²SCAN for 11, by up to 1.05 eV (65% of its barrier). In 124 cases, VASP's r²SCAN barrier on the same structures differed by 0.01 eV on average (0.9%).", "notes": ["The path was begun for the named step, so a more direct one between these ends can be much lower.", "In HSE06 and r²SCAN no part of the molecule ends on the bond's own Al144.", "The two paths differ in whether Al144–O202 changes, so some of the functionals' spread may come from that."], "conventions": "The reaction energy is the end's less the start's. Each is this route's own local minimum, with the reactants or the products side by side, and their lowest form can lie well under it. Atoms keep their numbers in the clean stack, but for added ones and the site's own H, which follow those, and z runs across the layers. Each near atom is given in one periodic image, so a bond may cross the cell's edge. An IAO charge is an atom's charge in our DFT code's intrinsic atomic orbitals.", "bonds_in_HSE06": {"broken": ["H251–H252"], "formed": ["Hf30–H251", "Hf35–H251", "O202–H252"]}, "barrier_eV": {"HSE06": 1.37, "HISS": 1.42, "r²SCAN": 1.44, "r²SCAN+rVV10": 1.44, "RPBE": 1.54}, "reverse_barrier_eV": {"HSE06": 0.53, "HISS": 0.6, "r²SCAN": 0.47, "r²SCAN+rVV10": 0.45, "RPBE": 0.42}, "reaction_energy_eV": {"HSE06": 0.84, "HISS": 0.82, "r²SCAN": 0.98, "r²SCAN+rVV10": 0.99, "RPBE": 1.12}, "eV over the neutral site alone and H₂ in the gas": {"start": {"HSE06": 0.65, "HISS": 0.58, "r²SCAN": 0.57, "r²SCAN+rVV10": 0.45, "RPBE": 1.03}, "top": {"HSE06": 2.02, "HISS": 2.0, "r²SCAN": 2.02, "r²SCAN+rVV10": 1.88, "RPBE": 2.57}, "end": {"HSE06": 1.49, "HISS": 1.4, "r²SCAN": 1.55, "r²SCAN+rVV10": 1.44, "RPBE": 2.15}}, "agreement_of_the_functionals": {"spread_of_the_barrier": "0.17 eV, or 12% of HSE06's barrier", "all_give_the_reaction_energy_one_sign": true}, "paths": {"HSE06": {"distance_along_it_angstrom": [0.0, 0.98, 1.74, 2.77, 3.95, 4.76, 5.51], "uncorrected_energy_eV": [0.0, 0.06, 0.02, 0.27, 1.37, 1.0, 0.84], "lengths_angstrom": {"Hf30–H251": [2.63, 2.71, 2.69, 2.47, 2.03, 2.02, 2.0], "Hf35–H251": [2.74, 2.56, 2.67, 2.78, 2.68, 2.14, 2.04], "Al144–O202": [2.41, 2.51, 2.53, 2.61, 2.79, 2.79, 2.83], "Al144–H251": [3.88, 3.17, 3.77, 3.27, 3.17, 3.53, 3.78], "O202–H252": [3.06, 3.39, 3.01, 2.29, 1.1, 0.98, 0.99], "H251–H252": [0.75, 0.74, 0.74, 0.74, 1.23, 2.1, 2.62]}}, "r²SCAN": {"distance_along_it_angstrom": [0.0, 0.68, 1.32, 1.93, 2.59, 3.37, 4.06], "uncorrected_energy_eV": [0.0, 0.08, 0.29, 0.58, 1.44, 1.11, 0.98], "lengths_angstrom": {"Hf30–H251": [2.63, 2.58, 2.45, 2.26, 2.03, 2.02, 2.0], "Hf35–H251": [2.72, 2.73, 2.77, 2.79, 2.59, 2.1, 2.03], "Al144–O202": [2.21, 2.45, 2.55, 2.67, 2.76, 2.75, 2.79], "Al144–H251": [3.86, 3.62, 3.3, 3.12, 3.22, 3.56, 3.78], "O202–H252": [3.04, 2.7, 2.27, 1.83, 1.09, 0.98, 1.0], "H251–H252": [0.74, 0.74, 0.74, 0.75, 1.27, 2.12, 2.59]}}}, "hydrogen's_vibrations_in_r²SCAN": {"moving_atoms_with_all_others_held": ["H251", "H252"], "harmonic_modes_per_cm": {"start": [346, 408, 546, 634, 732, 4347], "top": ["526i", 885, 1148, 1209, 1453, 1692], "end": [767, 857, 1024, 1230, 1415, 3054], "H₂ in the gas": [4437]}, "zero_point_energy_to_add_eV": {"barrier": {"H": -0.039, "D": -0.027}, "top_over_H₂_in_the_gas": {"H": 0.12, "D": 0.09}, "reverse_barrier": {"H": -0.121, "D": -0.086}, "reaction_energy": {"H": 0.083, "D": 0.058}}}, "rates": {"about": "Estimates as (kT/h) exp(−barrier/kT), with any zero-point term above, and with no entropy or tunnelling. They are for atoms that already lie as at that end, so the supply of a reactant isn't in them. A barrier under 0.15 eV has none, nor has a path with no top between its ends, or an end that is held or that lies over a dip. The isotope ratio is from the harmonic partition functions of the modes above. An error of 0.1 eV is a factor of 18 at 125 °C, and of 6 at 400 °C.", "forward at 125 °C": {"log10_per_second": {"HSE06": -3.9, "HISS": -4.6, "r²SCAN": -4.8, "r²SCAN+rVV10": -4.8, "RPBE": -6.1}, "spread_in_decades": 2.2, "rate_over_that_with_D_for_every_moving_H": 2.4}, "forward at 400 °C": {"log10_per_second": {"HSE06": 3.2, "HISS": 2.8, "r²SCAN": 2.7, "r²SCAN+rVV10": 2.7, "RPBE": 1.9}, "spread_in_decades": 1.3, "rate_over_that_with_D_for_every_moving_H": 2.2}, "reverse at 125 °C": {"log10_per_second": {"HSE06": 7.7, "HISS": 6.9, "r²SCAN": 8.5, "r²SCAN+rVV10": 8.8, "RPBE": 9.1}, "spread_in_decades": 2.2, "rate_over_that_with_D_for_every_moving_H": 3.1}, "reverse at 400 °C": {"log10_per_second": {"HSE06": 10.1, "HISS": 9.6, "r²SCAN": 10.5, "r²SCAN+rVV10": 10.7, "RPBE": 10.9}, "spread_in_decades": 1.3, "rate_over_that_with_D_for_every_moving_H": 2.1}}, "electrons_in_HSE06": {"gap of amorphous HfO₂, eV": 5.55, "start": {"iao_charges": {"H251": -0.01, "H252": 0.05, "Al144": 1.29, "O202": -0.8}}, "top": {"iao_charges": {"H251": -0.32, "H252": 0.32, "Al144": 1.29, "O202": -0.75}, "localised orbitals over the valence edge of amorphous HfO₂": [{"eV": 0.81, "spin": "both", "filling": 1.0, "largest_shares": {"H251": 0.4, "O109": 0.12, "O62": 0.11}}]}, "end": {"iao_charges": {"H251": -0.32, "H252": 0.4, "Al144": 1.29, "O202": -0.76}, "localised orbitals over the valence edge of amorphous HfO₂": [{"eV": 0.53, "spin": "both", "filling": 1.0, "largest_shares": {"H251": 0.45, "O229": 0.1, "O62": 0.07}}]}}, "ends_in_HSE06": {"start": [{"atom": "H251", "bonds_angstrom": {"H252": 0.746}}, {"atom": "H252", "bonds_angstrom": {"H251": 0.746}}, {"atom": "Al144", "bonds_angstrom": {"O198": 1.795, "O225": 1.809, "O214": 1.816, "O108": 1.847}, "bond_angles_degrees": [88.4, 94.1, 97.3, 98.3, 122.3, 144.2]}, {"atom": "O202", "bonds_angstrom": {"Al170": 1.714, "Hf38": 1.945}, "bond_angles_degrees": [127.6]}], "end": [{"atom": "H251", "bonds_angstrom": {"Hf30": 1.999, "Hf35": 2.042}, "bond_angles_degrees": [115.4]}, {"atom": "H252", "bonds_angstrom": {"O202": 0.992}}, {"atom": "Al144", "bonds_angstrom": {"O214": 1.771, "O198": 1.779, "O108": 1.788, "O225": 1.796}, "bond_angles_degrees": [91.5, 99.5, 103.5, 105.3, 122.5, 130.2]}, {"atom": "O202", "bonds_angstrom": {"H252": 0.992, "Al170": 1.748, "Hf38": 2.083}, "bond_angles_degrees": [103.5, 105.3, 128.1]}]}, "near_atoms_in_HSE06_angstrom": {"start": {"H252": [-0.06, 0.71, 1.43], "O202": [0.61, -0.61, -1.25], "H251": [-0.51, 0.92, 1.99], "O109": [-1.92, -0.57, 0.64], "Al170": [-0.9, -0.91, -2.0], "Hf30": [-2.19, 1.33, 0.02], "O219": [1.37, -1.53, 1.52], "O198": [1.77, 1.57, 0.89], "Hf38": [1.81, -1.91, -0.44], "O177": [-1.92, 0.51, -1.83], "Al144": [2.12, 1.23, -0.84], "O62": [-0.68, 2.57, -0.26], "O214": [3.03, -0.25, -0.31], "O225": [1.15, 1.95, -2.19], "O46": [-0.44, -3.33, 0.41], "O204": [-2.06, -2.21, -1.68], "Hf35": [0.67, 3.31, 1.41], "O120": [0.62, -3.43, -1.96], "O233": [-0.97, -0.74, -3.74], "O84": [-1.46, 0.08, 3.75], "O102": [-3.31, 1.28, 1.84], "O70": [1.87, 0.4, 3.67], "O229": [-0.85, 3.04, 2.82], "O91": [1.39, 4.06, -0.62], "O108": [3.54, 2.4, -0.92]}, "top, those over 0.1 Å from the start": {"H252": [0.0, 0.0, 0.0], "O202": [0.29, -0.62, -0.86], "H251": [-0.34, 0.79, 0.88], "O109": [-2.13, -0.64, 0.61], "Al170": [-1.03, -0.96, -1.94], "O198": [1.88, 1.65, 0.87], "Al144": [2.25, 1.37, -0.85], "O62": [-0.78, 2.75, -0.36], "O214": [2.93, -0.22, -0.46], "O46": [-0.53, -3.4, 0.44], "O204": [-2.13, -2.29, -1.65], "Hf35": [0.61, 3.25, 1.36], "O120": [0.68, -3.28, -1.91], "O108": [3.64, 2.48, -0.96]}, "end, those over 0.1 Å from the start": {"H252": [-0.2, -0.58, -0.02], "O202": [0.26, -0.71, -0.89], "H251": [-0.74, 1.49, 1.51], "Al170": [-1.07, -0.95, -2.01], "Hf38": [1.85, -1.99, -0.48], "Al144": [2.2, 1.35, -0.87], "O62": [-0.76, 2.68, -0.45], "O214": [2.88, -0.25, -0.55], "O46": [-0.49, -3.41, 0.45], "Hf35": [0.46, 3.14, 1.39], "O120": [0.71, -3.33, -1.9], "O102": [-3.45, 1.22, 1.78], "O229": [-0.86, 3.19, 3.04]}}, "run_times": ["r²SCAN relaxation in our DFT code (250 atoms): 68 s on 16 vCPUs (AMD EPYC).", "r²SCAN single point with a search for lower states in our DFT code, 4 runs (250 to 252 atoms): 233 to 376 s each on 16 vCPUs (AMD EPYC, Intel Xeon).", "sketches of the reaction's routes from a model of springs: 4 s on 2 vCPUs (AMD EPYC).", "searches for saddles and their ends with a learned potential, and not DFT (252 atoms): 33 s on one shared H100.", "r²SCAN single point in our DFT code, 2 runs (252 atoms): 45 to 62 s each on 16 vCPUs (AMD EPYC).", "r²SCAN relaxation of a reaction's end in our DFT code, 4 runs (252 atoms): 117 to 221 s each on 16 vCPUs (AMD EPYC, Intel Xeon, Intel Xeon 6975P-C).", "r²SCAN elastic band in our DFT code (252 atoms): 1,491 s on 16 vCPUs (Intel Xeon 6975P-C).", "HSE06 relaxation in our DFT code (250 atoms): 497 s on 16 vCPUs (AMD EPYC).", "HSE06 single point with a search for lower states in our DFT code (250 atoms): 50 s on one H200.", "HSE06 relaxation of a reaction's end in our DFT code, 2 runs (252 atoms): 23 to 25 s each on one H100.", "HSE06 elastic band in our DFT code (252 atoms): 152 s on one H100.", "HSE06 single point with a search for lower states in our DFT code, 3 runs (252 atoms): 55 to 59 s each on one H100.", "HISS single point with a search for lower states in our DFT code, 3 runs (252 atoms): 65 to 109 s each on one H100.", "HISS single point with a search for lower states in our DFT code (250 atoms): 88 s on one H200.", "RPBE single point with a search for lower states in our DFT code (252 atoms): 11 s on one H100.", "RPBE single point with a search for lower states in our DFT code, 3 runs (250 to 252 atoms): 129 to 265 s each on 16 vCPUs (AMD EPYC, Intel Xeon).", "r²SCAN+rVV10 single point with a search for lower states in our DFT code, 3 runs (250 to 252 atoms): 223 to 733 s each on 16 vCPUs (AMD EPYC, Intel Xeon).", "r²SCAN+rVV10 single point with a search for lower states in our DFT code (252 atoms): 22 s on one H100.", "r²SCAN displacements of hydrogen in our DFT code, 3 runs (252 atoms): 351 to 467 s each on 16 vCPUs (AMD EPYC, Intel Xeon)."]}